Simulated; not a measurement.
{"guest": "Cl", "face": "Cu(100)", "about": "Cl in place of Cu, from the face inwards. That bears on whether it gathers at the face of a growing film of Cu, or is buried in it.", "method": "Plane-wave PAW DFT in VASP 6.6.1, with its usual datasets at 450 eV. rev-vdW-DF2 made the structures, from the proposals of the learned potential PET-MAD. RPBE, BEEF-vdW and r²SCAN+rVV10 are single points on those, with all lengths scaled to each one's own lattice. The face is an ideal one, in a small cell with no other defect, and energies are electronic unless they say otherwise. The slab is Cu63, 10.8 Å thick with its lowest 18 atoms held, in a cell of 0.59 nm² by 24.3 Å. Its k-mesh is 3×3 for structures and 7×7 for energies, which are extrapolated from a Gaussian smearing of 0.2 eV, and have a dipole correction. The slab's runs have no spin, and each state was tested for a magnet from one start in rev-vdW-DF2. Against rev-vdW-DF2's, lengths are +2.0% in RPBE, +1.6% in BEEF-vdW, -1.0% in r²SCAN+rVV10. The guest is counted from HCl less ½ H2, in the gas, and the atom that it replaces from solid Cu.", "search": "One Cu atom was replaced in each of 4 of its planes. At each site, PET-MAD relaxed 32 starts up to 1.5 Å off the site, and DFT the lowest one or two that stayed within 2.4 Å of it and left the other atoms on theirs. Any structure in which whole planes of the film had slid was set aside, even if lower, since these values are for the unfaulted film. The guest may be lower between the atoms, on top of the face, or where a neighbour has filled the site, none of which is sought here, and nor is any barrier.", "known_errors": ["Our check against measurements, mostly quoted ones, had only lone atoms in pure metals, with no halogen and only two on a lattice site. It added the interstitials' zero-point energies. For the deepest H's energy against the enthalpy of solution in the bulk, in 14 cases (H), rev-vdW-DF2 was off by a mean 0.11 eV (24% of their mean size), and by 21% in the changes between them, which met our mark. The first figure is 42% in RPBE, 52% in BEEF-vdW and 23% in r²SCAN+rVV10. For the face's state against the deepest, beside the enthalpy of segregation, in 15 cases (C, S, Si and H), rev-vdW-DF2 was off by a mean 0.29 eV (23% of their mean size), and by 56% in the changes between them, which missed our mark. The first figure is 25% in RPBE, 25% in BEEF-vdW and 30% in r²SCAN+rVV10. Those on a lattice site were off by 0.70 eV (50%) and 0.75 eV (79%), against measurements that we had marked beforehand as weak.", "In random samples, the differences between a case's states and tops moved by a mean 0.01 eV (1% of their mean size) and at most 0.10 eV, in 174 cases, with two more k-points each way in rev-vdW-DF2. Lone atoms' formation energies then moved by a mean 0.01 eV (1% of their mean size) and at most 0.14 eV, in 171 cases. The Bader charges' grid wasn't tested.", "Our DFT code, a second code with its own datasets, differed on the energies between states and tops by a mean 0.02 eV (1% of their mean size) and at most 0.14 eV, in 122 cases, and in r²SCAN+rVV10 by a mean 0.02 eV (1% of their mean size) and at most 0.15 eV, in 122 cases. It didn't repeat the formation energies.", "On lattice sites, a larger slab moved those differences in rev-vdW-DF2 by a mean 0.11 eV (13% of their mean size) and at most 0.53 eV, in 18 cases, and the formation energies by a mean 0.09 eV (5% of their mean size) and at most 0.59 eV, in 20 cases.", "Between the atoms, a larger slab moved those differences in rev-vdW-DF2 by a mean 0.08 eV (4% of their mean size) and at most 0.37 eV, in 9 cases, and the formation energies by a mean 0.05 eV (4% of their mean size) and at most 0.20 eV, in 9 cases.", "With three times the starts, on the same potential, 1 of 119 states and 1 of 15 tops were new or over 0.05 eV lower."], "sites": [{"site_under_the_outermost_atoms_Å": 0.0, "outcome": "No minimum was found with the guest on that site. DFT's starts ended 2 with the guest over 2.4 Å from the site."}, {"site_under_the_outermost_atoms_Å": 1.8, "the_guest_lies": "in the site", "formation_energy_eV": {"rev-vdW-DF2": 2.17, "RPBE": 2.69, "BEEF-vdW": 2.23, "r²SCAN+rVV10": 2.47, "range": "0.52 eV, 22% of their mean size", "signs": "agree"}, "energy_over_that_at_5.4_Å_eV": {"rev-vdW-DF2": 0.08, "RPBE": 0.1, "BEEF-vdW": 0.08, "r²SCAN+rVV10": 0.09, "range": "0.02 eV, of values near zero", "signs": "agree"}, "in_rev-vdW-DF2": {"move_off_the_site_Å": 0.1, "height_over_the_clean_face's_outermost_atoms_Å": -1.85, "nearest_neighbours_Å": {"Cu": [2.54, 2.54, 2.54, 2.54, 2.6, 2.6, 2.6, 2.6, 2.76, 2.76, 2.76, 2.76]}, "bader_charge_e": -0.55, "largest_move_of_a_film_atom_Å": 0.2, "it_and_its_neighbours_Å": "Cl 0.00 0.00 -1.85; Cu 1.32 1.32 -3.57; Cu -1.32 1.32 -3.57; Cu 1.32 -1.32 -3.57; Cu -1.32 -1.32 -3.57; Cu 2.59 0.00 -1.66; Cu 0.00 2.59 -1.66; Cu 0.00 -2.59 -1.66; Cu -2.59 0.00 -1.66; Cu 1.32 1.32 0.18; Cu 1.32 -1.32 0.18; Cu -1.32 1.32 0.18; Cu -1.32 -1.32 0.18"}}, {"site_under_the_outermost_atoms_Å": 3.6, "the_guest_lies": "in the site", "formation_energy_eV": {"rev-vdW-DF2": 2.2, "RPBE": 2.7, "BEEF-vdW": 2.26, "r²SCAN+rVV10": 2.52, "range": "0.50 eV, 21% of their mean size", "signs": "agree"}, "energy_over_that_at_5.4_Å_eV": {"rev-vdW-DF2": 0.11, "RPBE": 0.11, "BEEF-vdW": 0.1, "r²SCAN+rVV10": 0.14, "range": "0.04 eV, 35% of their mean size", "signs": "agree"}, "in_rev-vdW-DF2": {"move_off_the_site_Å": 0.11, "height_over_the_clean_face's_outermost_atoms_Å": -3.67, "nearest_neighbours_Å": {"Cu": [2.54, 2.54, 2.54, 2.54, 2.6, 2.6, 2.61, 2.61, 2.78, 2.78, 2.78, 2.78]}, "bader_charge_e": -0.55, "largest_move_of_a_film_atom_Å": 0.16, "it_and_its_neighbours_Å": "Cl 0.00 0.00 -3.67; Cu -1.32 -1.32 -5.38; Cu 1.33 -1.32 -5.38; Cu -1.32 1.33 -5.38; Cu 1.33 1.33 -5.38; Cu 0.00 -2.60 -3.47; Cu -2.60 0.00 -3.47; Cu 2.60 0.00 -3.47; Cu 0.00 2.60 -3.47; Cu -1.31 -1.31 -1.60; Cu 1.31 -1.31 -1.60; Cu -1.31 1.31 -1.60; Cu 1.31 1.31 -1.60"}}, {"site_under_the_outermost_atoms_Å": 5.4, "the_guest_lies": "in the site", "formation_energy_eV": {"rev-vdW-DF2": 2.09, "RPBE": 2.59, "BEEF-vdW": 2.16, "r²SCAN+rVV10": 2.38, "range": "0.50 eV, 22% of their mean size", "signs": "agree"}, "in_rev-vdW-DF2": {"move_off_the_site_Å": 0.08, "height_over_the_clean_face's_outermost_atoms_Å": -5.28, "nearest_neighbours_Å": {"Cu": [2.59, 2.6, 2.6, 2.6, 2.65, 2.65, 2.65, 2.65, 2.65, 2.65, 2.66, 2.66]}, "bader_charge_e": -0.55, "largest_move_of_a_film_atom_Å": 0.17, "it_and_its_neighbours_Å": "Cl 0.00 0.00 -5.28; Cu 0.00 2.59 -5.29; Cu 2.60 -0.01 -5.29; Cu -2.60 -0.01 -5.29; Cu 0.00 -2.60 -5.29; Cu 1.32 1.31 -3.40; Cu -1.32 1.31 -3.40; Cu 1.31 -1.32 -3.40; Cu -1.32 -1.32 -3.40; Cu -1.31 1.31 -7.18; Cu 1.31 1.31 -7.18; Cu -1.31 -1.32 -7.18; Cu 1.31 -1.32 -7.18"}}], "doubts": ["Some of these results are doubtful; see the notes after them."], "notes_on_the_results": {"doubts": ["The state at 1.8 Å isn't the lowest that was found. A structure with the guest over 2.4 Å from the site lies 2.54 eV lower, in rev-vdW-DF2 on the structures' mesh, and such structures weren't sought for themselves."]}, "run_times": ["rev-vdW-DF2 single points on a crystal at several volumes in VASP (1 atoms): 406 s on 16 vCPUs (AMD EPYC).", "RPBE single points on a crystal at several volumes in VASP (1 atoms): 24 s on 16 vCPUs (AMD EPYC).", "BEEF-vdW single points on a crystal at several volumes in VASP (1 atoms): 333 s on 16 vCPUs (AMD EPYC).", "r²SCAN+rVV10 single points on a crystal at several volumes in VASP (1 atoms): 81 s on 16 vCPUs (AMD EPYC).", "a search with the learned potential PET-MAD, 5 runs (63 atoms): 59 to 84 s each on 16 vCPUs (AMD EPYC, Intel Xeon).", "rev-vdW-DF2 relaxation of a slab in VASP, with the learned potential PET-MAD choosing the steps, 8 runs (63 atoms): 527 to 2,925 s each on 16 vCPUs (AMD EPYC, Intel Xeon).", "rev-vdW-DF2 single point on a slab in VASP, with Bader's charges by critic2, 4 runs (63 atoms): 1,205 to 1,496 s each on 16 vCPUs (AMD EPYC, Intel Xeon).", "RPBE, BEEF-vdW and r²SCAN+rVV10 single points on a slab in VASP, 4 runs (63 atoms): 5,183 to 8,097 s each on 16 vCPUs (AMD EPYC, Intel Xeon).", "rev-vdW-DF2 test for spin in VASP, 4 runs (63 atoms): 910 to 1,705 s each on 16 vCPUs (AMD EPYC, Intel Xeon).", "rev-vdW-DF2 relaxation of a molecule, and its single points in four functionals, in VASP, 2 runs (2 atoms): 132 to 182 s each on 16 vCPUs (AMD EPYC)."]}